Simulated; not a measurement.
{"material": "amorphous Si₇₆Y₂₄ oxide", "family": "silicate glasses and oxynitrides", "design": {"base": "Si", "second": "Y", "second_percent": 24, "third": null, "third_percent": 0, "fourth": null, "fourth_percent": 0, "nitrogen": 0}, "nominal_atomic_percent": {"O": 65.28, "Si": 26.39, "Y": 8.33}, "method": "One cell of this glass, which learned potentials quenched from the melt and DFT then relaxed. One cell's values scatter about the glass's. Springs kept the hot anions from pairing. So fast a quench leaves more disorder than a real glass has, and the composition may really crystallise or unmix. VASP then calculated the cells in r²SCAN+rVV10 at one k-point, without spin. A cell counts as relaxed if no force is over 0.15 eV/Å. A learned potential proposes how the ions follow a strain or a field, and directions in which it slides are pinned. That can leave one cell's modulus a fifth too high. The moduli are Voigt's averages, an upper bound. Neighbours are counted within 1.32 times the cation's usual distance to its three nearest anions, and their means are over the cations. The mean bond length averages each kind of bond's median. The formation energy is from the elements' crystals and molecules, whose runs had their own cutoff and k-meshes, with no correction. The electrons' responses are plain r²SCAN's. The spectrum is of independent electrons on a finer mesh, with the empty bands raised by HSE06's shift. Tauc's line is fitted where α is 30,000 to 200,000 per cm, and no gap is given where it ends well below the cells' lowest transitions. The index is at 633 nm, from ε∞ in a finite field, with that spectrum's dispersion.", "check_against_measurements": {"summary": "Against measurements on dense films and bulk glasses of oxides and oxynitrides, this method's mean error, and its root-mean-square error in a change, were: density 1% low and 5% (45 cases); Young's modulus 18% low and 21% (29 cases); index 1% high and 3% (34 cases); dielectric constant κ 3% low and 37% (76 cases); Tauc gap 13% low and 23% (31 cases, and 1 with no value). Over amorphous materials of all sorts, they were 1% high and 2% for 50 bond lengths, and 1% high and 13% for 53 coordination numbers. No formation energy or thermal conductivity was compared.", "properties": {"density": {"bar": "met", "least_change_taken_as_resolved": "12%"}, "Young's modulus": {"bar": "missed, with an error in a change of 21% (23% among films), against a bar of 11% and 64% for predicting no change", "least_change_taken_as_resolved": "26%"}, "refractive index": {"bar": "missed, with an error in a change of 4.1% among films, against a bar of 3.5% and 19% for predicting no change", "least_change_taken_as_resolved": "7%"}, "dielectric constant κ": {"bar": "missed, with an error in a change of 37% (45% among films), against a bar of 15% and 90% for predicting no change", "least_change_taken_as_resolved": "57%"}, "Tauc gap": {"bar": "missed, with an error in a change of 23%, against a bar of 9% and 39% for predicting no change", "least_change_taken_as_resolved": "26%"}, "mean bond length": {"bar": "missed, with an error in a change of 2.7% among films, against a bar of 2% and 22% for predicting no change", "least_change_taken_as_resolved": "4%"}, "mean coordination number": {"bar": "missed, with an error in a change of 13% (15% among films), against a bar of 10% and 69% for predicting no change", "least_change_taken_as_resolved": "17%"}}}, "atoms_in_the_cell": {"O": 64, "Si": 26, "Y": 8}, "density_g_per_cm3": 2.811, "youngs_modulus_gpa": 70.105, "mean_coordination": 4.471, "mean_bond_length_angstrom": 1.84, "formation_energy_ev_per_atom": -3.155, "bulk_modulus_gpa": 44.456, "shear_modulus_gpa": 28.333, "failures": [], "structure_from_the_learned_potential": {"cubic_cell_side_angstrom": 11.346, "positions_angstrom": {"O": [[11.156, 10.248, 8.457], [10.135, 5.835, 3.105], [7.507, 2.537, 8.67], [9.187, 4.952, 9.867], [3.146, 6.285, 8.389], [6.547, 9.467, 8.623], [3.322, 10.755, 2.64], [0.952, 9.648, 2.623], [2.238, 4.211, 1.195], [6.824, 4.369, 2.543], [10.735, 8.824, 6.207], [0.03, 0.899, 1.244], [5.362, 1.077, 2.975], [10.106, 10.201, 4.078], [3.953, 7.977, 4.927], [1.042, 10.771, 10.678], [10.366, 6.445, 0.463], [1.664, 2.081, 10.913], [10.35, 3.716, 4.806], [0.071, 4.12, 11.085], [8.028, 6.567, 1.731], [3.032, 1.921, 2.159], [3.945, 10.019, 9.906], [6.309, 10.225, 11.044], [2.407, 1.009, 7.597], [0.272, 7.825, 4.159], [10.638, 1.321, 10.064], [3.121, 4.032, 3.665], [10.156, 1.148, 5.824], [3.732, 2.523, 5.763], [6.42, 0.716, 7.131], [5.704, 3.677, 4.728], [7.804, 5.415, 7.417], [1.093, 2.529, 5.83], [2.39, 10.053, 4.951], [2.437, 3.759, 7.624], [5.32, 0.946, 9.566], [1.336, 7.134, 6.639], [8.985, 4.286, 0.989], [4.862, 4.27, 8.607], [3.572, 9.293, 7.221], [5.87, 6.242, 4.27], [1.09, 0.586, 3.697], [0.556, 5.842, 8.793], [8.148, 5.025, 4.688], [10.326, 3.164, 7.391], [9.928, 1.338, 3.319], [6.489, 6.874, 8.995], [7.927, 7.943, 6.668], [3.903, 5.347, 5.688], [10.022, 8.356, 2.167], [8.831, 9.411, 10.423], [4.37, 0.452, 0.531], [5.085, 10.382, 5.333], [8.998, 10.41, 7.306], [7.9, 0.17, 4.799], [6.539, 5.02, 0.044], [2.632, 4.412, 10.102], [5.536, 7.117, 6.761], [7.798, 0.221, 9.39], [10.401, 6.141, 5.71], [0.728, 2.948, 2.835], [10.056, 7.915, 8.51], [1.641, 8.276, 9.146]], "Si": [[0.097, 1.456, 2.736], [7.461, 10.016, 9.895], [4.777, 6.689, 5.389], [3.333, 4.62, 8.671], [6.638, 1.187, 8.66], [6.682, 4.858, 4.048], [10.027, 4.89, 11.226], [9.747, 5.173, 4.517], [1.637, 3.696, 11.116], [9.477, 0.319, 4.51], [2.391, 2.369, 6.803], [0.071, 7.478, 5.707], [2.287, 3.285, 2.497], [7.53, 5.05, 1.249], [7.078, 6.856, 7.467], [10.841, 2.672, 5.945], [1.971, 10.597, 3.474], [4.058, 3.915, 4.961], [4.97, 11.062, 10.606], [0.497, 0.918, 11.031], [10.119, 9.28, 7.619], [1.596, 6.911, 8.273], [3.765, 9.469, 5.614], [4.106, 0.724, 2.079], [10.963, 9.053, 3.305], [9.618, 6.803, 1.89]], "Y": [[4.669, 8.158, 8.829], [9.59, 1.108, 8.318], [5.856, 1.152, 4.987], [2.1, 10.498, 8.665], [7.082, 9.908, 6.484], [6.846, 4.574, 9.348], [10.007, 5.398, 7.957], [10.922, 8.892, 10.331]]}}, "structure_relaxed_by_dft": {"cubic_cell_side_angstrom": 11.335, "positions_angstrom": {"O": [[11.137, 10.262, 8.433], [10.119, 5.824, 3.106], [7.505, 2.549, 8.668], [9.177, 4.953, 9.86], [3.143, 6.282, 8.381], [6.546, 9.461, 8.61], [3.317, 10.756, 2.654], [0.948, 9.646, 2.612], [2.245, 4.215, 1.191], [6.84, 4.342, 2.555], [10.736, 8.814, 6.2], [0.032, 0.899, 1.246], [5.352, 1.104, 2.982], [10.088, 10.183, 4.078], [3.936, 7.972, 4.919], [1.032, 10.749, 10.671], [10.365, 6.429, 0.466], [1.682, 2.071, 10.906], [10.326, 3.704, 4.807], [0.084, 4.11, 11.069], [8.017, 6.546, 1.716], [3.01, 1.922, 2.165], [3.942, 10.017, 9.889], [6.303, 10.228, 11.032], [2.396, 1.005, 7.591], [0.284, 7.815, 4.149], [10.638, 1.333, 10.058], [3.116, 4.039, 3.671], [10.148, 1.134, 5.809], [3.727, 2.514, 5.758], [6.416, 0.72, 7.124], [5.699, 3.674, 4.737], [7.8, 5.41, 7.403], [1.091, 2.523, 5.815], [2.364, 10.046, 4.957], [2.428, 3.759, 7.606], [5.319, 0.959, 9.559], [1.349, 7.125, 6.627], [8.991, 4.266, 0.992], [4.867, 4.267, 8.561], [3.553, 9.276, 7.22], [5.849, 6.23, 4.249], [1.075, 0.594, 3.702], [0.554, 5.822, 8.778], [8.134, 5.034, 4.704], [10.322, 3.136, 7.392], [9.902, 1.339, 3.308], [6.489, 6.876, 8.983], [7.939, 7.941, 6.653], [3.905, 5.344, 5.706], [10.011, 8.339, 2.167], [8.828, 9.406, 10.417], [4.361, 0.46, 0.538], [5.06, 10.38, 5.335], [8.978, 10.395, 7.288], [7.88, 0.165, 4.792], [6.53, 4.97, 0.05], [2.646, 4.402, 10.082], [5.548, 7.133, 6.739], [7.794, 0.224, 9.374], [10.397, 6.134, 5.71], [0.716, 2.962, 2.833], [10.055, 7.914, 8.506], [1.622, 8.266, 9.138]], "Si": [[0.087, 1.466, 2.734], [7.456, 10.01, 9.885], [4.769, 6.688, 5.381], [3.337, 4.618, 8.647], [6.637, 1.199, 8.65], [6.676, 4.85, 4.05], [10.028, 4.876, 11.214], [9.733, 5.166, 4.52], [1.651, 3.689, 11.099], [9.458, 0.314, 4.497], [2.385, 2.364, 6.792], [0.082, 7.467, 5.697], [2.28, 3.294, 2.498], [7.529, 5.018, 1.249], [7.085, 6.857, 7.454], [10.828, 2.656, 5.937], [1.959, 10.595, 3.476], [4.054, 3.915, 4.966], [4.961, 11.066, 10.597], [0.504, 0.917, 11.025], [10.104, 9.273, 7.605], [1.59, 6.901, 8.263], [3.744, 9.461, 5.613], [4.098, 0.738, 2.086], [10.952, 9.043, 3.3], [9.607, 6.789, 1.888]], "Y": [[4.673, 8.156, 8.825], [9.607, 1.074, 8.308], [5.846, 1.157, 4.994], [2.092, 10.486, 8.652], [7.064, 9.898, 6.463], [6.84, 4.569, 9.332], [9.999, 5.36, 7.947], [10.917, 8.885, 10.328]]}}, "run_times": ["melt and quench on the learned potential PET-MAD-S 1.6 (with VASP's single points, to correct its pressure), 6 runs (98 atoms): 5,179 to 6,313 s each on 4 vCPUs (AMD EPYC).", "r²SCAN+rVV10 relaxation in VASP, 6 runs (98 atoms): 422 to 1,235 s each on 16 vCPUs (AMD EPYC, Intel Xeon).", "r²SCAN response to a field in VASP, 4 runs (98 atoms): 1,489 to 3,008 s each on 16 vCPUs (AMD EPYC).", "r²SCAN+rVV10 force constants in VASP, 4 runs (98 atoms): 457 to 788 s each on 16 vCPUs (AMD EPYC, Intel Xeon).", "r²SCAN+rVV10 elastic constants in VASP, 6 runs (98 atoms): 714 to 1,422 s each on 16 vCPUs (AMD EPYC, Intel Xeon).", "HSE06 levels in VASP, 4 runs (98 atoms): 164 to 326 s each on 16 vCPUs (AMD EPYC).", "r²SCAN optical spectrum in VASP, 4 runs (98 atoms): 398 to 741 s each on 16 vCPUs (AMD EPYC, Intel Xeon).", "r²SCAN response to a field in VASP (again, by damped steps, as the Born charges had missed their sum rule) (98 atoms): 3,013 s on 16 vCPUs (AMD EPYC)."]}